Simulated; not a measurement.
{"formula": "Cs3NaMo2O8", "space_group": "P-3m1", "property": "surface energy and band edges", "of": {"face": "(1 1 -2 0)", "termination": "2 O, with Cs3NaMo2O4 at 1.44 Å beneath it as cut"}, "method": {"name": "r²SCAN on a slab, with HSE06 for the band edges that are marked so", "program": "dft", "known_error": "In our tests on ten faces, ionisation energies were on average 0.4 eV off in HSE06 and 0.8 in r²SCAN, and up to 1.1 and 1.7 too low (MgO), and seven faces' affinities 0.3 and 0.4 eV off on average, and up to 0.9 and 1.2; the surface energy is untested."}, "notes": ["The band edges are the crystal's own, and leave out the face's states in the gap.", "The cut breaks 17.7 Cs–O (3.18 to 3.66 Å) and 4.4 Na–O (2.53 Å) bonds per nm², for the two new faces together.", "The slab is bare and stoichiometric. A learned potential (PET-OMat) chose its cut and starting positions, from which r²SCAN relaxed it, with its middle held. A reconstruction may have been missed.", "The remaining notes are on the crystal's structure and ground state.", "In a wide-gap oxide of Ti, V, Nb, Ta, Mo or W, the gap in r²SCAN is typically 0 to 15% below the measured edge of absorption, by our tests."], "values": {"surface_energy_J_per_m2": 0.23, "ionisation_energy_eV": 6.96, "electron_affinity_eV": 1.97, "ionisation_energy_hse06_eV": 7.71, "electron_affinity_hse06_eV": 1.63, "gap_at_face_eV": 4.64, "filled_surface_states_above_valence_top_eV": 0.35, "tensile_surface_stress_averaged_over_directions_N_per_m": 0.2, "outer_atoms_move_out_from_slab_middle_A": {"O": -0.03}}, "structure": {"cell": {"a": 6.336, "c": 8.24}, "sites": [["Cs", "1a", 0, 0, 0], ["Cs", "2d", "1/3", "2/3", 0.3304], ["Na", "1b", 0, 0, 0.5], ["Mo", "2d", "1/3", "2/3", 0.7642], ["O", "2d", "1/3", "2/3", 0.977], ["O", "6i", 0.1815, 0.8185, 0.6889]], "relaxed_in": "r²SCAN", "starting_structure": "a calculated one from the Open Quantum Materials Database", "slab": {"atoms": 84, "thickness_A": 19.0, "surface_cell": {"a": 8.24, "b": 10.97, "gamma": 90.0}}}, "ground_state": {"method": "r²SCAN", "program": "dft", "energy_above_hull_meV_per_atom": 4, "magnetic_order": "none"}, "run_times": {"this_property": ["The learned potential PET-OMat, first guess at the structure, which DFT may not use (14 atoms): 7 s on 4 vCPUs (AMD EPYC).", "The learned potential PET-OMat, screening and relaxations of candidate slabs, 3 runs (at most 128 atoms): from 1.7 min (1 face) to 10 min (12 faces) on 16 vCPUs (AMD EPYC), summing to 17 min.", "r²SCAN relaxation in a fixed cell, 10 runs (cell with vacuum): from 28 s (56 atoms, 6 k-points, 5 steps) to 2.4 min (140 atoms, 4 k-points, 7 steps) on 16 vCPUs (AMD EPYC), summing to 9.4 min.", "r²SCAN single point, 15 runs (cell with vacuum): from 17 s (56 atoms, 4 k-points) to 2.9 min (140 atoms, 8 k-points) on 16 vCPUs (AMD EPYC), summing to 11 min.", "r²SCAN single point, 4 runs: from 13 s (14 atoms, 48 k-points) to 48 s (28 atoms, 48 k-points) on 4 vCPUs (AMD EPYC), summing to 1.8 min.", "r²SCAN single point with band energies, 5 runs (cell with vacuum): from 91 s (84 atoms, 8 k-points, bands at 14 k-points) to 4.2 min (140 atoms, 8 k-points, bands at 10 k-points) on 16 vCPUs (AMD EPYC), summing to 12 min.", "r²SCAN single point with band energies, 2 runs (14 atoms, bands at 1 k-point): 7 s (18 k-points) and 7 s (36 k-points) on 4 vCPUs (AMD EPYC).", "HSE06 single point with band energies (14 atoms, 18 k-points, bands at 1 k-point): 9 s on 16 vCPUs (AMD EPYC).", "HSE06 single point, 5 runs (cell with vacuum): from 78 s (56 atoms, 4 k-points) to 1.9 min (84 atoms, 2 k-points) on 16 vCPUs (AMD EPYC), summing to 8.1 min.", "Together these used 16 vCPU-hours.", "These runs were for 5 cuts of its faces together."]}}